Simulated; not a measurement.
{"formula": "TlCu(CO3)(OH)", "space_group": "P6_3/m", "property": "lattice thermal conductivity", "of": {"temperature_K": 300}, "method": {"name": "the phonons' Boltzmann equation with three-phonon, four-phonon and isotope scattering but none by spins, and wave-like tunnelling between branches, on forces from r²SCAN+rVV10", "program": "The DFT code, phono3py 4.13 and FourPhonon 1.3, with our own scripts for the force constants", "known_error": "In our tests near 300 K, some in PBEsol, crystals that were too anharmonic for this method or had imaginary modes came out at 0.3 to 4 times the measured value."}, "notes": ["The crystal is taken as perfectly ordered, and any mixing of its elements on one kind of site, as in a solid solution, would usually lower the conductivity, and greatly if their masses differ widely.", "The forces are those of the ferromagnetic state that was calculated, at 0 K. Heat that the spins carry is left out, and so is their scattering of phonons. That scattering would lower the lattice's part, above all where the spins are disordered. In our test at 300 K, MnF₂, MnO and MnTe, and NiO and Fe₂O₃ with a U, came out at 0.7 to 1.4 times their measured conductivities, but Cr₂O₃ at 3.4 times.", "Wavevectors q are in the reciprocal axes of the conventional cell.", "The vibrations are calculated without spin–orbit coupling, which can shift them with such heavy atoms.", "The remaining notes are on the crystal's structure and ground state.", "r²SCAN binds monovalent Cu in oxides too weakly against divalent Cu and the metal, by about 0.1 eV for each Cu atom in our test against measurement. So it makes Cu₂O unstable against CuO and Cu, though the real one is stable.", "Without a U, the gap in r²SCAN+rVV10 of a compound with moments on an open d shell can be several times too narrow.", "r²SCAN+rVV10 can choose the wrong magnetic order, or give one to a crystal that really has none."], "caution": "Some of these results are doubtful; see the notes after them.", "structure": {"cell": {"a": 10.808, "c": 6.025}, "sites": [["Tl", "6h", 0.1319, 0.2789, 0.25], ["Cu", "6g", 0.5, 0, 0], ["H", "6h", 0.1972, 0.5989, 0.25], ["C", "6h", 0.4296, 0.1948, 0.25], ["O", "6h", 0.1125, 0.5057, 0.25], ["O", "6h", 0.3892, 0.2866, 0.25], ["O", "12i", 0.147, 0.6986, 0.5631]], "relaxed_in": "r²SCAN+rVV10", "starting_structure": "a calculated one from the Materials Project"}, "values": {"conductivity_W_per_m_K": null}, "ground_state": {"method": "r²SCAN+rVV10", "program": "dft", "energy_above_hull_meV_per_atom": 14, "magnetic_order": "ferromagnetic", "kind_of_order_is_decided_in_this_method": false}, "notes_on_the_results": {"notes": ["The conductivity isn't settled, since the calculation gives its phonons a mean width of 14.6% of their frequencies, which is too wide for the method, whose limit is 8%. That width may be the method's error, since the crystal has stiff bonds, with phonons up to 3767 cm⁻¹, and where such bonds swing, as in a molecular ion, this method can overstate four-phonon scattering. Without four-phonon scattering, whose calculated rates are unsure once they are so high, the mean width would be 4.4%. The fitted force constants give no imaginary phonon.", "The solution itself came to 0.89 W/(m K), as a mean over directions. That and the figures below may be far off, and count as no values. In our tests, crystals that were too anharmonic mostly came out at 0.4 to 0.9 times their measured conductivities, but CuI at 4 times. The force constants were fitted to the forces in 30 randomly displaced supercells, with Born charges found by perturbation theory with PBEsol+U, on the crystal as relaxed in that, with a U of 7 eV on Cu.", "By direction, the solution came to 0.86 W/(m K) in the plane of a and b, and 0.96 along c.", "The heat capacity is 2.13 MJ/(m³ K). In displacements as large as classical thermal motion's, the cubic forces are 15% of the harmonic ones. The strongest bonds set that figure, which says little of a loosely held atom. Over all the modes, most of which carry little heat, the phonons' widths are on average 14.6% of their frequencies, and would be 4.4% without four-phonon scattering. Four-phonon collisions make 44% of the scattering of those that carry the heat.", "Half of the heat is carried by phonons below 29 cm⁻¹, and nine tenths below 206, in a spectrum that reaches 3767 and whose widest gap runs from 1499 to 3764. Half is carried by free paths of over 5.0 nm, in modes that hold 0.88% of the heat capacity. Half is carried by phonons that are faster than 1.2 km/s, and half by those that live longer than 4.5 ps. These medians follow whichever modes still carry the heat, so more scattering can raise them.", "By frequency, in steps of 50 cm⁻¹ from zero, the shares of the heat are 68, 10, 9, 3, 3, 2 and 1%, with 5% above 350. By branch, counted from the lowest at each wavevector, the first 6 carry 23, 18, 13, 2, 7 and 1%, and the other 138 together 36%.", "These are the 8 modes with the largest shares of the heat on this mesh of 63 wavevectors, each with its number of equivalent wavevectors, its frequency, speed and lifetime, and their joint share: branch 3 at q = (0, 0, 1/7), ×2, 25 cm⁻¹, 2.6 km/s, 16 ps, 10.0%; branch 1 at q = (1/3, 0, 0), ×6, 18 cm⁻¹, 1.2 km/s, 13 ps, 9.5%; branch 2 at q = (1/3, 0, 0), ×6, 20 cm⁻¹, 1.3 km/s, 9.4 ps, 7.5%; branch 1 at q = (1/3, 0, 1/7), ×12, 20 cm⁻¹, 1.1 km/s, 7.2 ps, 6.0%; branch 5 at q = (1/3, 0, 0), ×6, 31 cm⁻¹, 1.5 km/s, 5.0 ps, 5.4%; branch 2 at q = (0, 0, 1/7), ×2, 15 cm⁻¹, 1.8 km/s, 14 ps, 4.5%; branch 1 at q = (0, 0, 1/7), ×2, 15 cm⁻¹, 1.8 km/s, 14 ps, 4.5%; branch 2 at q = (1/3, 0, 1/7), ×12, 22 cm⁻¹, 1.1 km/s, 4.5 ps, 4.1%. The modes nearest Γ also stand for the longer waves that the mesh misses, so their shares, and those of the lowest frequencies, depend on the mesh. The four-phonon rates are sampled at random, so the lifetime and share of a mode that is scattered mostly that way can be far off.", "It would be 33% higher without four-phonon scattering, the same with one isotope of each element, and 1% higher by relaxation times. Tunnelling between modes gives 68% of it, or 0.60 W/(m K), which is left out of the shares of the heat above. Our own correction for the longest sound waves, which phono3py's mesh samples poorly, gives 6% of the conductivity. In grains of 100 nm, whose walls scatter every phonon, it is 0.86 W/(m K), or 97% as much. That includes 0.60 W/(m K) of tunnelling, which was calculated again with the walls' scattering added to the modes' widths. Of the heat in those grains, tunnelling aside, half is carried below 31 cm⁻¹ and nine tenths below 217, and the lowest three branches carry 49%. With tunnelling, the conductivity within such a grain is 0.84 W/(m K) along a, 0.84 along b and 0.91 along c. Tunnelling isn't calculated again for the mean values without four-phonon scattering and with one isotope of each element, but is held at 0.60 W/(m K).", "By the fitted force constants, the lowest optical mode at Γ is 36 cm⁻¹, moving the atoms mostly along c, with 98% of its kinetic energy on Tl; and the lowest mode of the waves that double the cell, at M, is 23 cm⁻¹, moving the atoms mostly perpendicular to c, with 67% of its kinetic energy on Tl, 16% on O and 14% on Cu. Under 40 cm⁻¹ the fit can be off by tens of cm⁻¹, and can hide a weak instability. A mode can be low because its atoms are heavy, so these shares needn't show which atom is held most loosely.", "At 300 K its phonons are strongly damped. Heat then also shifts their frequencies, which is left out, and can change the value by a third or more. The widths and the four-phonon share may be too high, and the conductivity too low, since the crystal has stiff bonds, with phonons up to 3767 cm⁻¹, and where such bonds swing, as in a molecular ion, this method can overstate four-phonon scattering. Hydrogen's zero-point motion is large, and its effect on the force constants is left out. In our test, r²SCAN gave LiH 1.5 times its measured conductivity, and NaH 3 times a pressed pellet's.", "A separate calculation of its harmonic spectrum, by frozen waves, found no imaginary mode at its own wavevectors.", "The remaining notes are on the crystal's structure and ground state.", "The magnetic order is undecided, since the lowest states are too close to rank with confidence."]}, "run_times": {"this_property": ["Drawing of randomly displaced supercells: 3 s on 4 vCPUs (AMD EPYC).", "r²SCAN+rVV10 single point, 34 runs (spin-polarised): from 34 s (144 atoms, 4 k-points) to 7.3 min (240 atoms, 12 k-points) on 16 vCPUs, summing to 52 min.", "PBEsol+U single point, 2 runs (48 atoms, 36 k-points, spin-polarised): 16 s each on 16 vCPUs (AMD EPYC).", "PBEsol+U search for the lowest filling of the orbitals (48 atoms, 12 k-points, spin-polarised, light settings): 3.5 min on 4 vCPUs (AMD EPYC).", "PBEsol+U relaxation, 2 runs (48 atoms, spin-polarised): 29 s (96 k-points, 2 steps) and 49 s (36 k-points, 9 steps) on 16 vCPUs (AMD EPYC).", "PBEsol+U single point with band energies, 2 runs (48 atoms, 96 k-points, spin-polarised): 43 s (bands at 36 k-points) and 48 s (bands at 44 k-points) on 16 vCPUs (AMD EPYC).", "PBEsol+U DFPT permittivity and Born charges with their ground state (48 atoms, 45 k-points, further k-points of its own for the field's response, spin-polarised): 1.9 min on 16 vCPUs (AMD EPYC).", "phono3py and FourPhonon, phonon Boltzmann transport with three-phonon scattering and randomly sampled four-phonon processes, after a fit of force constants to given forces (48 atoms, 63 three-phonon q-points): 8.2 min on 16 vCPUs (AMD EPYC).", "Together these used 18 vCPU-hours."]}}